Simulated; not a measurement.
{"series": "Protons in whole cells of amorphous In–Ga–Zn oxides with Ga:Zn = 2:1", "what_changes": "In's share of the cations, and the rate of cooling where the members' names differ in it", "about": "These values are gathered from the members' own records, and the series may have further members that aren't given here. A pair of members is compared in the methods that have both. The methods disagree on it if two put it in opposite orders, each by more than any stated margin, and it's otherwise too close to tell if one is within that margin. Signs are counted likewise. A percentage is null where the mean size is within the margin. Agreement between methods doesn't show that they're right.", "quantities": [{"quantity": "the mean over cells of the level (+1/−1) between a cell's lowest forms, with H⁻ alone at −1, from the conduction edge, in eV", "methods_and_checks": ["Plane-wave PAW DFT, in periodic amorphous cells of about 72 metal atoms that a learned potential quenched and r²SCAN relaxed. r²SCAN found the structures, and the hybrids are single points there. DD-PBE0 has 1/ε∞ of exact exchange, and HISS is a double range-separated hybrid. \"HSE06, relaxed\" is no single point, but has each structure converged again in HSE06. The hybrids ran only at each cell's weightiest sites and saddles, of which there are mostly 10 to 25. The film wasn't annealed about the proton. At −1, H may be H⁻ on metal, or a hydroxyl beside two electrons that metals trap, which in In–Ga–Zn oxides is usually the lower. The methods share their cells, so they can agree on a difference that is only the cells' scatter, and the margin is only about one standard error of a difference. A formation energy has the Fermi level at the same method's conduction edge, with the atoms at rest, counts O from ½O₂ and H from ½H₂, and has Kumagai and Oba's correction for a charge's images, as the mean over the cell's converged structures at that charge. The level is the Fermi level at which the lowest forms that were found at the two charges tie, wherever they lie in the cell. It's counted from that edge, so one in the gap is negative. We found no measured thermodynamic level or formation energy of this defect in an amorphous film, so those and their trends with composition are unchecked. r²SCAN and HSE06 make H a shallow donor in crystalline ZnO, In₂O₃ and β-Ga₂O₃, as H or muonium is observed to be, while DD-PBE0 and HISS put its (+1/−1) level 0.3 eV under β-Ga₂O₃'s conduction edge. In dense amorphous InGaZnO₄ each method makes the lowest H⁺ stabler than the lowest H⁻ up to the conduction edge, in all eight cells, and in HSE06 no neutral atom was stable at any of 58 sites, as measured carriers and muons imply. A hydroxyl beside two trapped electrons, which was searched after that check, is stabler than the cell's lowest H⁺ at the edge in one of them in DD-PBE0 and HISS, and in none in r²SCAN or HSE06. With no bar set, H⁻'s filled level there (at the 50 or so sites where it stood out from the valence band) was on average 27% shallower in HSE06 than a measured state that grows with H but may be OH's, and 3 to 6% deeper in HISS and DD-PBE0. Five of hydrogen's harmonic wavenumbers in crystalline ZnO and In₂O₃ were 5.3% from measured ones in r²SCAN (root mean square, with the stretches' anharmonicity taken out), which just misses our bar of 5%. HSE06's gap of amorphous InGaZnO₄ is 21% under measured ones, and DD-PBE0's and HISS's are 8 to 9% over."], "members": [{"member": "In:Ga:Zn = 0:2:1, cooled at 10 K/ps", "note": "8 cells have it, and the standard error is about 0.07.", "r²SCAN": 0.4, "HSE06": 0.19, "DD-PBE0": -0.36, "HISS": -0.15, "HSE06, relaxed": 0.16}, {"member": "In:Ga:Zn = 1:2:1, cooled at 10 K/ps", "note": "8 cells have it, and the standard error is about 0.07.", "r²SCAN": 0.82, "HSE06": 0.65, "DD-PBE0": 0.21, "HISS": 0.3, "HSE06, relaxed": 0.61}, {"member": "In:Ga:Zn = 2:2:1, cooled at 10 K/ps", "note": "8 cells have it, and the standard error is about 0.04.", "r²SCAN": 0.98, "HSE06": 0.83, "DD-PBE0": 0.42, "HISS": 0.48, "HSE06, relaxed": 0.79}, {"member": "In:Ga:Zn = 3:2:1, cooled at 10 K/ps", "note": "8 cells have it, and the standard error is about 0.05.", "r²SCAN": 1.09, "HSE06": 0.96, "DD-PBE0": 0.59, "HISS": 0.59, "HSE06, relaxed": 0.91}], "agreement": {"margin": 0.11, "all methods": {"on_each_member's_sign": {"agree": 3, "disagree": 1}, "on_each_pair's_order": {"agree": 5, "disagree": 0, "too_close_to_tell": 1}}, "HSE06 against r²SCAN": {"on_each_member's_sign": {"agree": 4, "disagree": 0}, "on_each_pair's_order": {"agree": 5, "disagree": 0, "too_close_to_tell": 1}, "mean_difference": -0.165, "mean_absolute_difference_as_percent_of_the_mean_size": 20.1, "mean_absolute_difference_in_changes_between_members_as_percent_of_their_mean_size": 11.7}, "DD-PBE0 against r²SCAN": {"on_each_member's_sign": {"agree": 3, "disagree": 1}, "on_each_pair's_order": {"agree": 5, "disagree": 0, "too_close_to_tell": 1}, "mean_difference": -0.608, "mean_absolute_difference_as_percent_of_the_mean_size": 73.9, "mean_absolute_difference_in_changes_between_members_as_percent_of_their_mean_size": 37.2}, "HISS against r²SCAN": {"on_each_member's_sign": {"agree": 3, "disagree": 1}, "on_each_pair's_order": {"agree": 5, "disagree": 0, "too_close_to_tell": 1}, "mean_difference": -0.518, "mean_absolute_difference_as_percent_of_the_mean_size": 62.9, "mean_absolute_difference_in_changes_between_members_as_percent_of_their_mean_size": 7.6}, "HSE06, relaxed against r²SCAN": {"on_each_member's_sign": {"agree": 4, "disagree": 0}, "on_each_pair's_order": {"agree": 5, "disagree": 0, "too_close_to_tell": 1}, "mean_difference": -0.205, "mean_absolute_difference_as_percent_of_the_mean_size": 24.9, "mean_absolute_difference_in_changes_between_members_as_percent_of_their_mean_size": 9.0}}}, {"quantity": "the mean over cells of the level (+1/−1) between a cell's lowest forms, with the lower of H⁻ and a hydroxyl beside two trapped electrons, from the conduction edge, in eV", "methods_and_checks": ["Plane-wave PAW DFT, in periodic amorphous cells of about 72 metal atoms that a learned potential quenched and r²SCAN relaxed. r²SCAN found the structures, and the hybrids are single points there. DD-PBE0 has 1/ε∞ of exact exchange, and HISS is a double range-separated hybrid. \"HSE06, relaxed\" is no single point, but has each structure converged again in HSE06. The hybrids ran only at each cell's weightiest sites and saddles, of which there are mostly 10 to 25. The film wasn't annealed about the proton. At −1, H may be H⁻ on metal, or a hydroxyl beside two electrons that metals trap, which in In–Ga–Zn oxides is usually the lower. The methods share their cells, so they can agree on a difference that is only the cells' scatter, and the margin is only about one standard error of a difference. A formation energy has the Fermi level at the same method's conduction edge, with the atoms at rest, counts O from ½O₂ and H from ½H₂, and has Kumagai and Oba's correction for a charge's images, as the mean over the cell's converged structures at that charge. The level is the Fermi level at which the lowest forms that were found at the two charges tie, wherever they lie in the cell. It's counted from that edge, so one in the gap is negative. At −1, H was also searched throughout the cell as a hydroxyl beside two electrons that metals trap, mostly by drawing two metals together as the O between them made way. That search was at (¼, ¼, ¼), and passed over any form whose undoing left the glass itself lower. Each such form has its own correction for images. It had no hops, so how fast it arises is unknown. We found no measured thermodynamic level or formation energy of this defect in an amorphous film, so those and their trends with composition are unchecked. r²SCAN and HSE06 make H a shallow donor in crystalline ZnO, In₂O₃ and β-Ga₂O₃, as H or muonium is observed to be, while DD-PBE0 and HISS put its (+1/−1) level 0.3 eV under β-Ga₂O₃'s conduction edge. In dense amorphous InGaZnO₄ each method makes the lowest H⁺ stabler than the lowest H⁻ up to the conduction edge, in all eight cells, and in HSE06 no neutral atom was stable at any of 58 sites, as measured carriers and muons imply. A hydroxyl beside two trapped electrons, which was searched after that check, is stabler than the cell's lowest H⁺ at the edge in one of them in DD-PBE0 and HISS, and in none in r²SCAN or HSE06. With no bar set, H⁻'s filled level there (at the 50 or so sites where it stood out from the valence band) was on average 27% shallower in HSE06 than a measured state that grows with H but may be OH's, and 3 to 6% deeper in HISS and DD-PBE0. Five of hydrogen's harmonic wavenumbers in crystalline ZnO and In₂O₃ were 5.3% from measured ones in r²SCAN (root mean square, with the stretches' anharmonicity taken out), which just misses our bar of 5%. HSE06's gap of amorphous InGaZnO₄ is 21% under measured ones, and DD-PBE0's and HISS's are 8 to 9% over."], "members": [{"member": "In:Ga:Zn = 0:2:1, cooled at 10 K/ps", "note": "8 cells have it, and the standard error is about 0.06.", "r²SCAN": 0.29, "HSE06": 0.06, "DD-PBE0": -0.46, "HISS": -0.23, "HSE06, relaxed": 0.04}, {"member": "In:Ga:Zn = 1:2:1, cooled at 10 K/ps", "note": "8 cells have it, and the standard error is about 0.08.", "r²SCAN": 0.64, "HSE06": 0.43, "DD-PBE0": 0.0, "HISS": 0.15, "HSE06, relaxed": 0.39}, {"member": "In:Ga:Zn = 2:2:1, cooled at 10 K/ps", "note": "8 cells have it, and the standard error is about 0.08. In 2 of those cells it rests on a trap that is shallow in r²SCAN, and half or more of such forms ionised in a larger cell.", "r²SCAN": 0.7, "HSE06": 0.54, "DD-PBE0": 0.15, "HISS": 0.25, "HSE06, relaxed": 0.48}, {"member": "In:Ga:Zn = 3:2:1, cooled at 10 K/ps", "note": "8 cells have it, and the standard error is about 0.06. In 3 of those cells it rests on a trap that is shallow in r²SCAN, and half or more of such forms ionised in a larger cell.", "r²SCAN": 0.78, "HSE06": 0.61, "DD-PBE0": 0.25, "HISS": 0.31, "HSE06, relaxed": 0.56}], "agreement": {"margin": 0.11, "all methods": {"on_each_member's_sign": {"agree": 2, "disagree": 1, "too_close_to_tell": 1}, "on_each_pair's_order": {"agree": 4, "disagree": 0, "too_close_to_tell": 2}}, "HSE06 against r²SCAN": {"on_each_member's_sign": {"agree": 3, "disagree": 0, "too_close_to_tell": 1}, "on_each_pair's_order": {"agree": 4, "disagree": 0, "too_close_to_tell": 2}, "mean_difference": -0.193, "mean_absolute_difference_as_percent_of_the_mean_size": 32.0, "mean_absolute_difference_in_changes_between_members_as_percent_of_their_mean_size": 16.3}, "DD-PBE0 against r²SCAN": {"on_each_member's_sign": {"agree": 2, "disagree": 1, "too_close_to_tell": 1}, "on_each_pair's_order": {"agree": 4, "disagree": 0, "too_close_to_tell": 2}, "mean_difference": -0.617, "mean_absolute_difference_as_percent_of_the_mean_size": 102.5, "mean_absolute_difference_in_changes_between_members_as_percent_of_their_mean_size": 49.0}, "HISS against r²SCAN": {"on_each_member's_sign": {"agree": 3, "disagree": 1}, "on_each_pair's_order": {"agree": 4, "disagree": 0, "too_close_to_tell": 2}, "mean_difference": -0.482, "mean_absolute_difference_as_percent_of_the_mean_size": 80.1, "mean_absolute_difference_in_changes_between_members_as_percent_of_their_mean_size": 15.0}, "HSE06, relaxed against r²SCAN": {"on_each_member's_sign": {"agree": 3, "disagree": 0, "too_close_to_tell": 1}, "on_each_pair's_order": {"agree": 4, "disagree": 0, "too_close_to_tell": 2}, "mean_difference": -0.235, "mean_absolute_difference_as_percent_of_the_mean_size": 39.0, "mean_absolute_difference_in_changes_between_members_as_percent_of_their_mean_size": 7.8}}}, {"quantity": "the mean over cells of a cell's lowest formation energy at charge +1, with the Fermi level at the conduction edge, in eV", "methods_and_checks": ["Plane-wave PAW DFT, in periodic amorphous cells of about 72 metal atoms that a learned potential quenched and r²SCAN relaxed. r²SCAN found the structures, and the hybrids are single points there. DD-PBE0 has 1/ε∞ of exact exchange, and HISS is a double range-separated hybrid. \"HSE06, relaxed\" is no single point, but has each structure converged again in HSE06. The hybrids ran only at each cell's weightiest sites and saddles, of which there are mostly 10 to 25. The film wasn't annealed about the proton. At −1, H may be H⁻ on metal, or a hydroxyl beside two electrons that metals trap, which in In–Ga–Zn oxides is usually the lower. The methods share their cells, so they can agree on a difference that is only the cells' scatter, and the margin is only about one standard error of a difference. A formation energy has the Fermi level at the same method's conduction edge, with the atoms at rest, counts O from ½O₂ and H from ½H₂, and has Kumagai and Oba's correction for a charge's images, as the mean over the cell's converged structures at that charge. The level is the Fermi level at which the lowest forms that were found at the two charges tie, wherever they lie in the cell. It's counted from that edge, so one in the gap is negative. We found no measured thermodynamic level or formation energy of this defect in an amorphous film, so those and their trends with composition are unchecked. r²SCAN and HSE06 make H a shallow donor in crystalline ZnO, In₂O₃ and β-Ga₂O₃, as H or muonium is observed to be, while DD-PBE0 and HISS put its (+1/−1) level 0.3 eV under β-Ga₂O₃'s conduction edge. In dense amorphous InGaZnO₄ each method makes the lowest H⁺ stabler than the lowest H⁻ up to the conduction edge, in all eight cells, and in HSE06 no neutral atom was stable at any of 58 sites, as measured carriers and muons imply. A hydroxyl beside two trapped electrons, which was searched after that check, is stabler than the cell's lowest H⁺ at the edge in one of them in DD-PBE0 and HISS, and in none in r²SCAN or HSE06. With no bar set, H⁻'s filled level there (at the 50 or so sites where it stood out from the valence band) was on average 27% shallower in HSE06 than a measured state that grows with H but may be OH's, and 3 to 6% deeper in HISS and DD-PBE0. Five of hydrogen's harmonic wavenumbers in crystalline ZnO and In₂O₃ were 5.3% from measured ones in r²SCAN (root mean square, with the stretches' anharmonicity taken out), which just misses our bar of 5%. HSE06's gap of amorphous InGaZnO₄ is 21% under measured ones, and DD-PBE0's and HISS's are 8 to 9% over."], "members": [{"member": "In:Ga:Zn = 0:2:1, cooled at 10 K/ps", "note": "8 cells have it, and the standard error is about 0.07.", "r²SCAN": -0.6, "HSE06": -0.36, "DD-PBE0": 0.15, "HISS": -0.11, "HSE06, relaxed": -0.34}, {"member": "In:Ga:Zn = 1:2:1, cooled at 10 K/ps", "note": "8 cells have it, and the standard error is about 0.07.", "r²SCAN": -1.08, "HSE06": -0.89, "DD-PBE0": -0.47, "HISS": -0.6, "HSE06, relaxed": -0.85}, {"member": "In:Ga:Zn = 2:2:1, cooled at 10 K/ps", "note": "8 cells have it, and the standard error is about 0.06.", "r²SCAN": -1.25, "HSE06": -1.08, "DD-PBE0": -0.69, "HISS": -0.79, "HSE06, relaxed": -1.04}, {"member": "In:Ga:Zn = 3:2:1, cooled at 10 K/ps", "note": "8 cells have it, and the standard error is about 0.05.", "r²SCAN": -1.25, "HSE06": -1.14, "DD-PBE0": -0.78, "HISS": -0.87, "HSE06, relaxed": -1.09}], "agreement": {"margin": 0.09, "all methods": {"on_each_member's_sign": {"agree": 3, "disagree": 1}, "on_each_pair's_order": {"agree": 5, "disagree": 0, "too_close_to_tell": 1}}, "HSE06 against r²SCAN": {"on_each_member's_sign": {"agree": 4, "disagree": 0}, "on_each_pair's_order": {"agree": 5, "disagree": 0, "too_close_to_tell": 1}, "mean_difference": 0.178, "mean_absolute_difference_as_percent_of_the_mean_size": 17.0, "mean_absolute_difference_in_changes_between_members_as_percent_of_their_mean_size": 19.3}, "DD-PBE0 against r²SCAN": {"on_each_member's_sign": {"agree": 3, "disagree": 1}, "on_each_pair's_order": {"agree": 5, "disagree": 0, "too_close_to_tell": 1}, "mean_difference": 0.598, "mean_absolute_difference_as_percent_of_the_mean_size": 57.2, "mean_absolute_difference_in_changes_between_members_as_percent_of_their_mean_size": 42.0}, "HISS against r²SCAN": {"on_each_member's_sign": {"agree": 4, "disagree": 0}, "on_each_pair's_order": {"agree": 5, "disagree": 0, "too_close_to_tell": 1}, "mean_difference": 0.453, "mean_absolute_difference_as_percent_of_the_mean_size": 43.3, "mean_absolute_difference_in_changes_between_members_as_percent_of_their_mean_size": 16.5}, "HSE06, relaxed against r²SCAN": {"on_each_member's_sign": {"agree": 4, "disagree": 0}, "on_each_pair's_order": {"agree": 5, "disagree": 0, "too_close_to_tell": 1}, "mean_difference": 0.215, "mean_absolute_difference_as_percent_of_the_mean_size": 20.6, "mean_absolute_difference_in_changes_between_members_as_percent_of_their_mean_size": 15.1}}}, {"quantity": "the mean over cells of a cell's lowest formation energy at charge −1 as H⁻, with the Fermi level at the conduction edge, in eV", "methods_and_checks": ["Plane-wave PAW DFT, in periodic amorphous cells of about 72 metal atoms that a learned potential quenched and r²SCAN relaxed. r²SCAN found the structures, and the hybrids are single points there. DD-PBE0 has 1/ε∞ of exact exchange, and HISS is a double range-separated hybrid. \"HSE06, relaxed\" is no single point, but has each structure converged again in HSE06. The hybrids ran only at each cell's weightiest sites and saddles, of which there are mostly 10 to 25. The film wasn't annealed about the proton. At −1, H may be H⁻ on metal, or a hydroxyl beside two electrons that metals trap, which in In–Ga–Zn oxides is usually the lower. The methods share their cells, so they can agree on a difference that is only the cells' scatter, and the margin is only about one standard error of a difference. A formation energy has the Fermi level at the same method's conduction edge, with the atoms at rest, counts O from ½O₂ and H from ½H₂, and has Kumagai and Oba's correction for a charge's images, as the mean over the cell's converged structures at that charge. The level is the Fermi level at which the lowest forms that were found at the two charges tie, wherever they lie in the cell. It's counted from that edge, so one in the gap is negative. We found no measured thermodynamic level or formation energy of this defect in an amorphous film, so those and their trends with composition are unchecked. r²SCAN and HSE06 make H a shallow donor in crystalline ZnO, In₂O₃ and β-Ga₂O₃, as H or muonium is observed to be, while DD-PBE0 and HISS put its (+1/−1) level 0.3 eV under β-Ga₂O₃'s conduction edge. In dense amorphous InGaZnO₄ each method makes the lowest H⁺ stabler than the lowest H⁻ up to the conduction edge, in all eight cells, and in HSE06 no neutral atom was stable at any of 58 sites, as measured carriers and muons imply. A hydroxyl beside two trapped electrons, which was searched after that check, is stabler than the cell's lowest H⁺ at the edge in one of them in DD-PBE0 and HISS, and in none in r²SCAN or HSE06. With no bar set, H⁻'s filled level there (at the 50 or so sites where it stood out from the valence band) was on average 27% shallower in HSE06 than a measured state that grows with H but may be OH's, and 3 to 6% deeper in HISS and DD-PBE0. Five of hydrogen's harmonic wavenumbers in crystalline ZnO and In₂O₃ were 5.3% from measured ones in r²SCAN (root mean square, with the stretches' anharmonicity taken out), which just misses our bar of 5%. HSE06's gap of amorphous InGaZnO₄ is 21% under measured ones, and DD-PBE0's and HISS's are 8 to 9% over."], "members": [{"member": "In:Ga:Zn = 0:2:1, cooled at 10 K/ps", "note": "8 cells have it, and the standard error is about 0.11.", "r²SCAN": 0.21, "HSE06": 0.01, "DD-PBE0": -0.57, "HISS": -0.41, "HSE06, relaxed": -0.01}, {"member": "In:Ga:Zn = 1:2:1, cooled at 10 K/ps", "note": "8 cells have it, and the standard error is about 0.12.", "r²SCAN": 0.57, "HSE06": 0.41, "DD-PBE0": -0.05, "HISS": 0.0, "HSE06, relaxed": 0.37}, {"member": "In:Ga:Zn = 2:2:1, cooled at 10 K/ps", "note": "8 cells have it, and the standard error is about 0.09.", "r²SCAN": 0.72, "HSE06": 0.58, "DD-PBE0": 0.15, "HISS": 0.17, "HSE06, relaxed": 0.53}, {"member": "In:Ga:Zn = 3:2:1, cooled at 10 K/ps", "note": "8 cells have it, and the standard error is about 0.07.", "r²SCAN": 0.93, "HSE06": 0.77, "DD-PBE0": 0.39, "HISS": 0.32, "HSE06, relaxed": 0.73}], "agreement": {"margin": 0.17, "all methods": {"on_each_member's_sign": {"agree": 1, "disagree": 1, "too_close_to_tell": 2}, "on_each_pair's_order": {"agree": 4, "disagree": 0, "too_close_to_tell": 2}}, "HSE06 against r²SCAN": {"on_each_member's_sign": {"agree": 3, "disagree": 0, "too_close_to_tell": 1}, "on_each_pair's_order": {"agree": 5, "disagree": 0, "too_close_to_tell": 1}, "mean_difference": -0.165, "mean_absolute_difference_as_percent_of_the_mean_size": 27.2, "mean_absolute_difference_in_changes_between_members_as_percent_of_their_mean_size": 7.8}, "DD-PBE0 against r²SCAN": {"on_each_member's_sign": {"agree": 1, "disagree": 1, "too_close_to_tell": 2}, "on_each_pair's_order": {"agree": 5, "disagree": 0, "too_close_to_tell": 1}, "mean_difference": -0.627, "mean_absolute_difference_as_percent_of_the_mean_size": 103.3, "mean_absolute_difference_in_changes_between_members_as_percent_of_their_mean_size": 33.3}, "HISS against r²SCAN": {"on_each_member's_sign": {"agree": 1, "disagree": 1, "too_close_to_tell": 2}, "on_each_pair's_order": {"agree": 4, "disagree": 0, "too_close_to_tell": 2}, "mean_difference": -0.588, "mean_absolute_difference_as_percent_of_the_mean_size": 96.7, "mean_absolute_difference_in_changes_between_members_as_percent_of_their_mean_size": 10.8}, "HSE06, relaxed against r²SCAN": {"on_each_member's_sign": {"agree": 3, "disagree": 0, "too_close_to_tell": 1}, "on_each_pair's_order": {"agree": 5, "disagree": 0, "too_close_to_tell": 1}, "mean_difference": -0.202, "mean_absolute_difference_as_percent_of_the_mean_size": 33.3, "mean_absolute_difference_in_changes_between_members_as_percent_of_their_mean_size": 3.9}}}, {"quantity": "the mean over cells of the long-range barrier at charge +1, in eV", "methods_and_checks": ["Plane-wave PAW DFT, in periodic amorphous cells of about 72 metal atoms that a learned potential quenched and r²SCAN relaxed. r²SCAN found the structures, and the hybrids are single points there. DD-PBE0 has 1/ε∞ of exact exchange, and HISS is a double range-separated hybrid. \"HSE06, relaxed\" is no single point, but has each structure converged again in HSE06. The hybrids ran only at each cell's weightiest sites and saddles, of which there are mostly 10 to 25. The film wasn't annealed about the proton. At −1, H may be H⁻ on metal, or a hydroxyl beside two electrons that metals trap, which in In–Ga–Zn oxides is usually the lower. The methods share their cells, so they can agree on a difference that is only the cells' scatter, and the margin is only about one standard error of a difference. D is the diffusivity of one defect of charge +1 on a cell's network of hops, and the barrier is that of the lowest way across it. D at the edge is for the Fermi level at the conduction edge, if the proton freely becomes the cell's lowest hydride or, where that was searched, its lowest hydroxyl beside two trapped electrons, which are assumed not to move. It counts H's own three modes in each. A hydride can in fact hop, which may raise it by several decades where the (+1/−1) level is in the gap, while a lower form at −1 would lower it. For H⁺ in crystalline In₂O₃, HSE06's diffusivity at 450 °C was 6 times the measured one, within our bar of 30 times, but its activation energy was 44% (0.21 eV) too high, which misses our bar of 25%. In amorphous InGaZnO₄, HSE06's diffusivity (a geometric mean of eight cells) was off from four measured ones by a factor of 12 (from the logarithms' root mean square), within the bar of 30, being about 12 times too low at 100 °C and 19 times too high at 400. Its activation energy was 54% (0.44 eV) over the slope through those four, which misses the bar of 25%, and the other methods' were 46 to 68% over. The search was widened after the first comparison, in which HSE06 had a factor of 14 and 61%. The four are from one study, by way of a later paper's figure, of films rich in H whose ratio we took to be 1:1:1, and don't lie on one line: deuterium's slope up to 200 °C is 0.89 eV, and H's from 300 °C is 1.29. In crystalline ZnO, where we set no bar as measured slopes disagree, HSE06's diffusivity at 300 °C was about 85 times two measured ones, which traps may lower. Models of films' anneals and transistors' drift that were built on like calculations have missed their tests against measurements."], "members": [{"member": "In:Ga:Zn = 0:2:1, cooled at 10 K/ps", "note": "8 cells have it, and the standard error is about 0.06.", "r²SCAN": 1.25, "HSE06": 1.3, "DD-PBE0": 1.37, "HISS": 1.49, "HSE06, relaxed": 1.3}, {"member": "In:Ga:Zn = 1:2:1, cooled at 10 K/ps", "note": "8 cells have it, and the standard error is about 0.06.", "r²SCAN": 1.3, "HSE06": 1.3, "DD-PBE0": 1.33, "HISS": 1.41, "HSE06, relaxed": 1.3}, {"member": "In:Ga:Zn = 2:2:1, cooled at 10 K/ps", "note": "8 cells have it, and the standard error is about 0.06.", "r²SCAN": 1.26, "HSE06": 1.29, "DD-PBE0": 1.32, "HISS": 1.39, "HSE06, relaxed": 1.29}, {"member": "In:Ga:Zn = 3:2:1, cooled at 10 K/ps", "note": "8 cells have it, and the standard error is about 0.06.", "r²SCAN": 1.19, "HSE06": 1.25, "DD-PBE0": 1.26, "HISS": 1.39, "HSE06, relaxed": 1.25}], "agreement": {"margin": 0.09, "all methods": {"on_each_member's_sign": {"agree": 4, "disagree": 0}, "on_each_pair's_order": {"agree": 0, "disagree": 0, "too_close_to_tell": 6}}, "HSE06 against r²SCAN": {"on_each_member's_sign": {"agree": 4, "disagree": 0}, "on_each_pair's_order": {"agree": 0, "disagree": 0, "too_close_to_tell": 6}, "mean_difference": 0.035, "mean_absolute_difference_as_percent_of_the_mean_size": 2.8, "mean_absolute_difference_in_changes_between_members_as_percent_of_their_mean_size": null}, "DD-PBE0 against r²SCAN": {"on_each_member's_sign": {"agree": 4, "disagree": 0}, "on_each_pair's_order": {"agree": 0, "disagree": 0, "too_close_to_tell": 6}, "mean_difference": 0.07, "mean_absolute_difference_as_percent_of_the_mean_size": 5.6, "mean_absolute_difference_in_changes_between_members_as_percent_of_their_mean_size": null}, "HISS against r²SCAN": {"on_each_member's_sign": {"agree": 4, "disagree": 0}, "on_each_pair's_order": {"agree": 0, "disagree": 0, "too_close_to_tell": 6}, "mean_difference": 0.17, "mean_absolute_difference_as_percent_of_the_mean_size": 13.6, "mean_absolute_difference_in_changes_between_members_as_percent_of_their_mean_size": null}, "HSE06, relaxed against r²SCAN": {"on_each_member's_sign": {"agree": 4, "disagree": 0}, "on_each_pair's_order": {"agree": 0, "disagree": 0, "too_close_to_tell": 6}, "mean_difference": 0.035, "mean_absolute_difference_as_percent_of_the_mean_size": 2.8, "mean_absolute_difference_in_changes_between_members_as_percent_of_their_mean_size": null}}}, {"quantity": "the mean over cells of the formation energy at charge +1 at the top of the lowest way of hops across a cell, with the Fermi level at the conduction edge, in eV", "methods_and_checks": ["Plane-wave PAW DFT, in periodic amorphous cells of about 72 metal atoms that a learned potential quenched and r²SCAN relaxed. r²SCAN found the structures, and the hybrids are single points there. DD-PBE0 has 1/ε∞ of exact exchange, and HISS is a double range-separated hybrid. \"HSE06, relaxed\" is no single point, but has each structure converged again in HSE06. The hybrids ran only at each cell's weightiest sites and saddles, of which there are mostly 10 to 25. The film wasn't annealed about the proton. At −1, H may be H⁻ on metal, or a hydroxyl beside two electrons that metals trap, which in In–Ga–Zn oxides is usually the lower. The methods share their cells, so they can agree on a difference that is only the cells' scatter, and the margin is only about one standard error of a difference. A formation energy has the Fermi level at the same method's conduction edge, with the atoms at rest, counts O from ½O₂ and H from ½H₂, and has Kumagai and Oba's correction for a charge's images, as the mean over the cell's converged structures at that charge. The level is the Fermi level at which the lowest forms that were found at the two charges tie, wherever they lie in the cell. It's counted from that edge, so one in the gap is negative. For H⁺ in crystalline In₂O₃, HSE06's diffusivity at 450 °C was 6 times the measured one, within our bar of 30 times, but its activation energy was 44% (0.21 eV) too high, which misses our bar of 25%. In amorphous InGaZnO₄, HSE06's diffusivity (a geometric mean of eight cells) was off from four measured ones by a factor of 12 (from the logarithms' root mean square), within the bar of 30, being about 12 times too low at 100 °C and 19 times too high at 400. Its activation energy was 54% (0.44 eV) over the slope through those four, which misses the bar of 25%, and the other methods' were 46 to 68% over. The search was widened after the first comparison, in which HSE06 had a factor of 14 and 61%. The four are from one study, by way of a later paper's figure, of films rich in H whose ratio we took to be 1:1:1, and don't lie on one line: deuterium's slope up to 200 °C is 0.89 eV, and H's from 300 °C is 1.29. In crystalline ZnO, where we set no bar as measured slopes disagree, HSE06's diffusivity at 300 °C was about 85 times two measured ones, which traps may lower. Models of films' anneals and transistors' drift that were built on like calculations have missed their tests against measurements."], "members": [{"member": "In:Ga:Zn = 0:2:1, cooled at 10 K/ps", "note": "8 cells have it, and the standard error is about 0.07.", "r²SCAN": 0.66, "HSE06": 0.94, "DD-PBE0": 1.52, "HISS": 1.38, "HSE06, relaxed": 0.97}, {"member": "In:Ga:Zn = 1:2:1, cooled at 10 K/ps", "note": "8 cells have it, and the standard error is about 0.05.", "r²SCAN": 0.22, "HSE06": 0.41, "DD-PBE0": 0.86, "HISS": 0.81, "HSE06, relaxed": 0.45}, {"member": "In:Ga:Zn = 2:2:1, cooled at 10 K/ps", "note": "8 cells have it, and the standard error is about 0.04.", "r²SCAN": 0.01, "HSE06": 0.21, "DD-PBE0": 0.63, "HISS": 0.6, "HSE06, relaxed": 0.25}, {"member": "In:Ga:Zn = 3:2:1, cooled at 10 K/ps", "note": "8 cells have it, and the standard error is about 0.03.", "r²SCAN": -0.07, "HSE06": 0.11, "DD-PBE0": 0.48, "HISS": 0.52, "HSE06, relaxed": 0.16}], "agreement": {"margin": 0.09, "all methods": {"on_each_member's_sign": {"agree": 2, "disagree": 0, "too_close_to_tell": 2}, "on_each_pair's_order": {"agree": 5, "disagree": 0, "too_close_to_tell": 1}}, "HSE06 against r²SCAN": {"on_each_member's_sign": {"agree": 2, "disagree": 0, "too_close_to_tell": 2}, "on_each_pair's_order": {"agree": 5, "disagree": 0, "too_close_to_tell": 1}, "mean_difference": 0.212, "mean_absolute_difference_as_percent_of_the_mean_size": 88.5, "mean_absolute_difference_in_changes_between_members_as_percent_of_their_mean_size": 12.9}, "DD-PBE0 against r²SCAN": {"on_each_member's_sign": {"agree": 2, "disagree": 0, "too_close_to_tell": 2}, "on_each_pair's_order": {"agree": 5, "disagree": 0, "too_close_to_tell": 1}, "mean_difference": 0.667, "mean_absolute_difference_as_percent_of_the_mean_size": 278.1, "mean_absolute_difference_in_changes_between_members_as_percent_of_their_mean_size": 39.6}, "HISS against r²SCAN": {"on_each_member's_sign": {"agree": 2, "disagree": 0, "too_close_to_tell": 2}, "on_each_pair's_order": {"agree": 5, "disagree": 0, "too_close_to_tell": 1}, "mean_difference": 0.623, "mean_absolute_difference_as_percent_of_the_mean_size": 259.4, "mean_absolute_difference_in_changes_between_members_as_percent_of_their_mean_size": 16.2}, "HSE06, relaxed against r²SCAN": {"on_each_member's_sign": {"agree": 2, "disagree": 0, "too_close_to_tell": 2}, "on_each_pair's_order": {"agree": 5, "disagree": 0, "too_close_to_tell": 1}, "mean_difference": 0.253, "mean_absolute_difference_as_percent_of_the_mean_size": 105.2, "mean_absolute_difference_in_changes_between_members_as_percent_of_their_mean_size": 10.4}}}, {"quantity": "the mean over cells of log10 of D, in cm²/s, at 300 °C", "methods_and_checks": ["Plane-wave PAW DFT, in periodic amorphous cells of about 72 metal atoms that a learned potential quenched and r²SCAN relaxed. r²SCAN found the structures, and the hybrids are single points there. DD-PBE0 has 1/ε∞ of exact exchange, and HISS is a double range-separated hybrid. \"HSE06, relaxed\" is no single point, but has each structure converged again in HSE06. The hybrids ran only at each cell's weightiest sites and saddles, of which there are mostly 10 to 25. The film wasn't annealed about the proton. At −1, H may be H⁻ on metal, or a hydroxyl beside two electrons that metals trap, which in In–Ga–Zn oxides is usually the lower. The methods share their cells, so they can agree on a difference that is only the cells' scatter, and the margin is only about one standard error of a difference. D is the diffusivity of one defect of charge +1 on a cell's network of hops, and the barrier is that of the lowest way across it. D at the edge is for the Fermi level at the conduction edge, if the proton freely becomes the cell's lowest hydride or, where that was searched, its lowest hydroxyl beside two trapped electrons, which are assumed not to move. It counts H's own three modes in each. A hydride can in fact hop, which may raise it by several decades where the (+1/−1) level is in the gap, while a lower form at −1 would lower it. For H⁺ in crystalline In₂O₃, HSE06's diffusivity at 450 °C was 6 times the measured one, within our bar of 30 times, but its activation energy was 44% (0.21 eV) too high, which misses our bar of 25%. In amorphous InGaZnO₄, HSE06's diffusivity (a geometric mean of eight cells) was off from four measured ones by a factor of 12 (from the logarithms' root mean square), within the bar of 30, being about 12 times too low at 100 °C and 19 times too high at 400. Its activation energy was 54% (0.44 eV) over the slope through those four, which misses the bar of 25%, and the other methods' were 46 to 68% over. The search was widened after the first comparison, in which HSE06 had a factor of 14 and 61%. The four are from one study, by way of a later paper's figure, of films rich in H whose ratio we took to be 1:1:1, and don't lie on one line: deuterium's slope up to 200 °C is 0.89 eV, and H's from 300 °C is 1.29. In crystalline ZnO, where we set no bar as measured slopes disagree, HSE06's diffusivity at 300 °C was about 85 times two measured ones, which traps may lower. Models of films' anneals and transistors' drift that were built on like calculations have missed their tests against measurements."], "members": [{"member": "In:Ga:Zn = 0:2:1, cooled at 10 K/ps", "note": "8 cells have it, and the standard error is about 0.3.", "r²SCAN": -11.8, "HSE06": -12.0, "DD-PBE0": -12.2, "HISS": -13.1, "HSE06, relaxed": -12.0}, {"member": "In:Ga:Zn = 1:2:1, cooled at 10 K/ps", "note": "8 cells have it, and the standard error is about 0.5.", "r²SCAN": -12.3, "HSE06": -12.3, "DD-PBE0": -12.4, "HISS": -12.9, "HSE06, relaxed": -12.3}, {"member": "In:Ga:Zn = 2:2:1, cooled at 10 K/ps", "note": "8 cells have it, and the standard error is about 0.4.", "r²SCAN": -11.7, "HSE06": -11.9, "DD-PBE0": -12.0, "HISS": -12.8, "HSE06, relaxed": -11.9}, {"member": "In:Ga:Zn = 3:2:1, cooled at 10 K/ps", "note": "8 cells have it, and the standard error is about 0.4.", "r²SCAN": -11.2, "HSE06": -11.6, "DD-PBE0": -11.7, "HISS": -12.6, "HSE06, relaxed": -11.6}], "agreement": {"margin": 0.69, "all methods": {"on_each_member's_sign": {"agree": 4, "disagree": 0}, "on_each_pair's_order": {"agree": 0, "disagree": 0, "too_close_to_tell": 6}}, "HSE06 against r²SCAN": {"on_each_member's_sign": {"agree": 4, "disagree": 0}, "on_each_pair's_order": {"agree": 1, "disagree": 0, "too_close_to_tell": 5}, "mean_difference": -0.2, "mean_absolute_difference_as_percent_of_the_mean_size": 1.7, "mean_absolute_difference_in_changes_between_members_as_percent_of_their_mean_size": null}, "DD-PBE0 against r²SCAN": {"on_each_member's_sign": {"agree": 4, "disagree": 0}, "on_each_pair's_order": {"agree": 1, "disagree": 0, "too_close_to_tell": 5}, "mean_difference": -0.325, "mean_absolute_difference_as_percent_of_the_mean_size": 2.8, "mean_absolute_difference_in_changes_between_members_as_percent_of_their_mean_size": null}, "HISS against r²SCAN": {"on_each_member's_sign": {"agree": 4, "disagree": 0}, "on_each_pair's_order": {"agree": 0, "disagree": 0, "too_close_to_tell": 6}, "mean_difference": -1.1, "mean_absolute_difference_as_percent_of_the_mean_size": 9.4, "mean_absolute_difference_in_changes_between_members_as_percent_of_their_mean_size": null}, "HSE06, relaxed against r²SCAN": {"on_each_member's_sign": {"agree": 4, "disagree": 0}, "on_each_pair's_order": {"agree": 1, "disagree": 0, "too_close_to_tell": 5}, "mean_difference": -0.2, "mean_absolute_difference_as_percent_of_the_mean_size": 1.7, "mean_absolute_difference_in_changes_between_members_as_percent_of_their_mean_size": null}}}, {"quantity": "the mean over cells of log10 of D at the edge, in cm²/s, at 300 °C", "methods_and_checks": ["Plane-wave PAW DFT, in periodic amorphous cells of about 72 metal atoms that a learned potential quenched and r²SCAN relaxed. r²SCAN found the structures, and the hybrids are single points there. DD-PBE0 has 1/ε∞ of exact exchange, and HISS is a double range-separated hybrid. \"HSE06, relaxed\" is no single point, but has each structure converged again in HSE06. The hybrids ran only at each cell's weightiest sites and saddles, of which there are mostly 10 to 25. The film wasn't annealed about the proton. At −1, H may be H⁻ on metal, or a hydroxyl beside two electrons that metals trap, which in In–Ga–Zn oxides is usually the lower. The methods share their cells, so they can agree on a difference that is only the cells' scatter, and the margin is only about one standard error of a difference. D is the diffusivity of one defect of charge +1 on a cell's network of hops, and the barrier is that of the lowest way across it. D at the edge is for the Fermi level at the conduction edge, if the proton freely becomes the cell's lowest hydride or, where that was searched, its lowest hydroxyl beside two trapped electrons, which are assumed not to move. It counts H's own three modes in each. A hydride can in fact hop, which may raise it by several decades where the (+1/−1) level is in the gap, while a lower form at −1 would lower it. For H⁺ in crystalline In₂O₃, HSE06's diffusivity at 450 °C was 6 times the measured one, within our bar of 30 times, but its activation energy was 44% (0.21 eV) too high, which misses our bar of 25%. In amorphous InGaZnO₄, HSE06's diffusivity (a geometric mean of eight cells) was off from four measured ones by a factor of 12 (from the logarithms' root mean square), within the bar of 30, being about 12 times too low at 100 °C and 19 times too high at 400. Its activation energy was 54% (0.44 eV) over the slope through those four, which misses the bar of 25%, and the other methods' were 46 to 68% over. The search was widened after the first comparison, in which HSE06 had a factor of 14 and 61%. The four are from one study, by way of a later paper's figure, of films rich in H whose ratio we took to be 1:1:1, and don't lie on one line: deuterium's slope up to 200 °C is 0.89 eV, and H's from 300 °C is 1.29. In crystalline ZnO, where we set no bar as measured slopes disagree, HSE06's diffusivity at 300 °C was about 85 times two measured ones, which traps may lower. Models of films' anneals and transistors' drift that were built on like calculations have missed their tests against measurements."], "members": [{"member": "In:Ga:Zn = 0:2:1, cooled at 10 K/ps", "note": "8 cells have it, and the standard error is about 0.7.", "r²SCAN": -11.9, "HSE06": -12.7, "DD-PBE0": -20.5, "HISS": -17.6, "HSE06, relaxed": -12.8}, {"member": "In:Ga:Zn = 1:2:1, cooled at 10 K/ps", "note": "8 cells have it, and the standard error is about 0.7.", "r²SCAN": -12.3, "HSE06": -12.3, "DD-PBE0": -13.8, "HISS": -13.7, "HSE06, relaxed": -12.3}, {"member": "In:Ga:Zn = 2:2:1, cooled at 10 K/ps", "note": "8 cells have it, and the standard error is about 0.5.", "r²SCAN": -11.7, "HSE06": -11.9, "DD-PBE0": -12.6, "HISS": -13.1, "HSE06, relaxed": -11.9}, {"member": "In:Ga:Zn = 3:2:1, cooled at 10 K/ps", "note": "8 cells have it, and the standard error is about 0.4.", "r²SCAN": -11.2, "HSE06": -11.6, "DD-PBE0": -11.7, "HISS": -12.6, "HSE06, relaxed": -11.6}], "agreement": {"margin": 0.98, "all methods": {"on_each_member's_sign": {"agree": 4, "disagree": 0}, "on_each_pair's_order": {"agree": 0, "disagree": 0, "too_close_to_tell": 6}}, "HSE06 against r²SCAN": {"on_each_member's_sign": {"agree": 4, "disagree": 0}, "on_each_pair's_order": {"agree": 0, "disagree": 0, "too_close_to_tell": 6}, "mean_difference": -0.35, "mean_absolute_difference_as_percent_of_the_mean_size": 3.0, "mean_absolute_difference_in_changes_between_members_as_percent_of_their_mean_size": null}, "DD-PBE0 against r²SCAN": {"on_each_member's_sign": {"agree": 4, "disagree": 0}, "on_each_pair's_order": {"agree": 1, "disagree": 0, "too_close_to_tell": 5}, "mean_difference": -2.88, "mean_absolute_difference_as_percent_of_the_mean_size": 24.4, "mean_absolute_difference_in_changes_between_members_as_percent_of_their_mean_size": null}, "HISS against r²SCAN": {"on_each_member's_sign": {"agree": 4, "disagree": 0}, "on_each_pair's_order": {"agree": 1, "disagree": 0, "too_close_to_tell": 5}, "mean_difference": -2.48, "mean_absolute_difference_as_percent_of_the_mean_size": 21.0, "mean_absolute_difference_in_changes_between_members_as_percent_of_their_mean_size": null}, "HSE06, relaxed against r²SCAN": {"on_each_member's_sign": {"agree": 4, "disagree": 0}, "on_each_pair's_order": {"agree": 0, "disagree": 0, "too_close_to_tell": 6}, "mean_difference": -0.375, "mean_absolute_difference_as_percent_of_the_mean_size": 3.2, "mean_absolute_difference_in_changes_between_members_as_percent_of_their_mean_size": null}}}]}